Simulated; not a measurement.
{"formula": "Y4CoAl", "space_group": "C2/c", "property": "Bader charges", "method": {"name": "r²SCAN, with Bader's analysis of the density", "program": "our DFT code", "known_error": "In our tests on over 100 crystals, our DFT code's and VASP's mean charges of an element differed by 0.01 e in the median, and by about 0.3 e at most, in perchlorates, where our DFT code's match a calculation with all the electrons."}, "notes": ["Sites are numbered by element in the order of the structure's list, and are given only where an element's atoms differ by 0.05 e or more.", "A Bader charge is not an oxidation state: in a salt it's usually smaller, and in an alloy it also counts how the atoms share the space.", "Our own script averages the atoms' charges, and gives any maximum of the density on a bond between two like atoms of a non-metal or metalloid to those atoms.", "Electrons between the atoms, as in an electride, count as an atom's unless the density has a maximum there.", "The remaining notes are on the crystal's structure and ground state.", "r²SCAN puts the magnetic metals Cr, Fe and Co too low in energy beside many of their compounds, so one that has been made can seem unstable, most of all where that element is among its competing phases.", "r²SCAN can give a metal moments that are too large, or that the real one lacks, and can choose the wrong order."], "caution": "The crystal's structure or ground state is in some doubt; see the notes after the results.", "values": {"mean_charges_e": {"Y": 1.14, "Co": -2.29, "Al": -2.28}, "charges_of_unlike_sites_e": {"Y1": 1.05, "Y2": 1.23}, "mean_basin_volumes_Å3": {"Y": 21.9, "Co": 28.4, "Al": 42.7}}, "structure": {"cell": {"a": 8.524, "b": 12.68, "c": 6.144, "beta": 107.29}, "sites": [["Y", "8f", 0.1068, 0.1687, 0.0447], ["Y", "8f", 0.2128, 0.4226, 0.3995], ["Co", "4e", 0, 0.0015, 0.25], ["Al", "4e", 0, 0.6251, 0.25]], "relaxed_in": "r²SCAN", "starting_structure": "a calculated one from the Alexandria database"}, "ground_state": {"method": "r²SCAN", "program": "our DFT code", "energy_above_hull_meV_per_atom": 69, "magnetic_order": "antiferromagnetic"}, "notes_on_the_results": {"notes": ["The remaining notes are on the crystal's structure and ground state.", "Another structure of this formula, one from OQMD in space group F-43m, lies 53 meV per atom below the crystal."]}, "run_times": {"this_property": ["Our DFT code, r²SCAN single point with Bader charges (24 atoms, 144 k-points, spin-polarised): 2.7 min on 16 vCPUs (Intel Xeon)."]}}